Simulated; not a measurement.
{"formula": "BaNi2P4", "space_group": "Fddd", "property": "electric field gradients and quadrupole couplings", "method": {"name": "r²SCAN", "program": "our DFT code", "known_error": "In our tests on 74 crystals, 83 quadrupole couplings of various elements lay typically 10% from the measured ones, and within 25% four times in five, though small ones can be far off."}, "notes": ["The gradients are for atoms at rest. Vzz is the tensor's principal value of largest size. A coupling is the size of eQVzz/h, for the isotope's tabulated quadrupole moment Q (Stone, IAEA, INDC(NDS)-0833, 2021).", "The gradient at Ni is less sure than the known error says. In our repeats of gradients over 0.3 × 10²¹ V/m² that passed our other checks, our DFT code's and VASP's sizes differed by over a quarter at 17 of 48 sites of Ni and 12 of 44 of Ir, against 4% of all others."], "caution": "Some of these results are doubtful; see the notes after them.", "values": {"sites": {"Ba": {"Vzz_1e21_V_per_m2": 5.66, "asymmetry": 0.53, "Vzz_axis": "along c", "isotope": "137Ba", "quadrupole_coupling_size_MHz": 32.3, "highest_NQR_line_MHz": 16.9}, "Ni": {"Vzz_1e21_V_per_m2": -1.85, "asymmetry": 0.22, "isotope": "61Ni", "quadrupole_coupling_size_MHz": 7.23, "highest_NQR_line_MHz": 3.64}, "P": {"Vzz_1e21_V_per_m2": -7.76, "asymmetry": 0.96}}}, "structure": {"origin_choice": 2, "cell": {"a": 5.278, "b": 9.801, "c": 18.818}, "sites": [["Ba", "8a", 0.125, 0.125, 0.125], ["Ni", "16g", 0.125, 0.125, 0.5053], ["P", "32h", 0.0658, 0.3179, 0.5669]], "relaxed_in": "r²SCAN", "starting_structure": "a guess, made by putting other elements into another crystal's structure, and relaxing or resizing it with learned potentials"}, "ground_state": {"method": "r²SCAN", "program": "our DFT code", "energy_above_hull_meV_per_atom": 25, "magnetic_order": "none"}, "notes_on_the_results": {"notes": ["At Ni and P, a coarser mesh of k-points may change the gradient by up to a quarter, or by 0.04 × 10²¹ V/m² where it is small.", "Where the asymmetry is near 1, Vzz's sign and axis say little.", "The remaining notes are on the crystal's structure and ground state.", "The crystal lies 25 meV per atom above another structure of this formula, one from the Materials Project in space group Immm."]}, "run_times": {"this_property": ["Our DFT code, r²SCAN single point with electric field gradients, 2 runs (14 atoms): 11 s (768 k-points) and 13 s (384 k-points) on 16 vCPUs."]}}